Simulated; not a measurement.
{"material": "P6₃/mmc Nd(0001) on Pm-3m NdZn(110)", "family": "joints between two conductors", "design": {"substrate": "NdZn", "film": "Nd", "fit": 1}, "method": "One abrupt interface between two stoichiometric slabs in vacuum, at 0 K, with the film strained to the substrate. Indices are on the axes of each space group's standard setting. Each crystal was relaxed beforehand in r²SCAN+rVV10 in VASP. The learned potential PET-MAD ranked its faces and endings, and with D3 chose the arrangement, and but for magnetic metals and some other magnets set the film's thinning and inner displacements and each slab's far face, which DFT holds as they are. r²SCAN+rVV10 in our DFT code (PAW, 480 eV, dipole correction) relaxed up to 6 Å on each side of the interface, and the same atoms of each slab alone, for up to three pairs of endings. The values are those of the pair with the highest work of separation less the cost of its two cuts, which is the potential's less what the bare slabs gain in DFT.", "check_against_measurements": {"summary": "The works were compared with published values for 30 pairs. The 6 pairs of solid elements, whose values rest on estimated surface energies, were 0.27 J/m² off (root mean square), but the 24 of a metal on a carbide, nitride or boride, mostly measured as liquid drops and then raised by 28% (the median by which the solid metals' calculated surface energies exceed their liquids' measured surface tensions), were 1.3 J/m² too high on average, and their differences hardly beat predicting none (1.15 against 1.26 J/m²). The work functions of 41 faces, nearly all of elements, were 0.31 eV off, and 0.11 eV too low on average. Works between other compounds, and the distance, are unchecked. About a fifth of the library was added after this comparison: most of its magnets, ordered alloys and semimetals, every crystal of over 24 atoms, and those with Pr, Nd or a noble gas.", "properties": {"work of separation": {"bar": "missed, with an error in a change of 1.18 J/m², against a bar of 0.45 and 1.44 for predicting no change", "least_change_taken_as_resolved": "1.45 J/m²"}, "contact potential": {"bar": "missed, with an error in a change of 0.41 eV, against a bar of 0.30 and 0.82 for predicting no change", "least_change_taken_as_resolved": "0.45 eV"}}}, "warnings": ["The 4f electrons of Nd are held in the core, as for a trivalent atom, by pslibrary's PAW files with an added f projector that was set by agreement with VASP.", "Nothing tests how far the two crystals would react in time, or whether this interface could be grown. Other faces, endings or oxygen contents can give very different values."], "substrate": {"formula": "NdZn", "space_group": "Pm-3m", "lattice_lengths_A": [3.652, 3.652, 3.652], "face": "(110)", "cells_in_the_ending": 1, "outer_planes_before_relaxing": "NdZn, NdZn at 2.6 Å", "on_the_relaxed_bare_face": "each element's outermost atom lies at a depth of 0.0 Å for Nd and 0.1 Å for Zn", "bare_work_function_eV": 3.37}, "film": {"formula": "Nd", "space_group": "P6_3/mmc", "lattice_lengths_A": [3.691, 3.691, 11.843], "face": "(0001)", "cells_in_the_ending": 1, "outer_planes_before_relaxing": "Nd, Nd at 3.0 Å", "note": "The lattice lengths are the unstrained crystal's, and the bare levels the strained film's.", "bare_work_function_eV": 3.41}, "fit": "10 cells of Nd(0001) on 6 of NdZn(110), with [1-100] along [1-11], in 113.2 Å² and 100 atoms; the film is strained by −1.1% and −3.0% in the plane and +2.9% along its normal", "values": {"work_of_separation_J_per_m2": 1.95, "shortest_distance_across_A": 2.98, "contact_potential_eV": 0.05}, "standard_errors": {}, "definitions": {"work_of_separation_J_per_m2": "The energy to part the interface into two relaxed slabs, with the film still strained.", "shortest_distance_across_A": "The shortest distance between an atom of the substrate and one of the film.", "contact_potential_eV": "The film's work function less the substrate's, on the bare faces that join."}, "search": ["the learned potential PET-MAD, with D3's dispersion, relaxed 32 placings, and has a work of separation of 1.80 J/m² for this one", "NdZn ends, before relaxing and in one cell of its face, in NdZn, NdZn at 2.6 Å", "Nd ends, before relaxing and in one cell of its face, in Nd, Nd at 3.0 Å", "the potential has no spin, and was given La in place of Nd"], "other_endings": [], "bonding": "shortest distance across 2.98 Å (Nd–Zn, the film's atom first); contacts within 1.17 times their covalent radii and 0.7 Å of both atoms' shortest: Nd–Zn 11.5 per nm² at 2.98–3.68 Å, Nd–Nd 10.6 per nm² at 3.23–3.96 Å", "structure": {"cell_A": [[3.652, 5.165, 0.0], [-14.608, 10.329, 0.0], [0.0, 0.0, 35.84]], "symbols": "Nd Zn Nd Zn Nd Zn Nd Zn Nd Zn Nd Zn Nd Zn Nd Zn Nd Zn Nd Zn Nd Zn Nd Zn Nd Zn Nd Zn Nd Zn Nd Zn Nd Zn Nd Zn Nd Zn Nd Zn Nd Zn Nd Zn Nd Zn Nd Zn Nd Zn Nd Zn Nd Zn Nd Zn Nd Zn Nd Zn Nd Nd Nd Nd Nd Nd Nd Nd Nd Nd Nd Nd Nd Nd Nd Nd Nd Nd Nd Nd Nd Nd Nd Nd Nd Nd Nd Nd Nd Nd Nd Nd Nd Nd Nd Nd Nd Nd Nd Nd", "substrate_atoms": 60, "positions_from_the_learned_potential_A": [[-10.96, 10.31, 6.64], [-9.13, 12.89, 6.92], [-10.96, 12.91, 9.48], [-9.12, 10.33, 9.18], [-10.96, 10.33, 12.06], [-9.13, 12.91, 12.06], [-11.02, 12.75, 14.8], [-9.01, 10.27, 14.75], [-11.19, 10.53, 17.17], [-8.92, 12.73, 17.41], [-3.65, 10.31, 6.64], [-5.47, 7.73, 6.92], [-7.31, 7.75, 9.48], [-5.47, 5.17, 9.18], [-7.3, 5.16, 12.06], [-5.48, 7.75, 12.06], [-7.38, 7.58, 14.68], [-5.06, 5.66, 14.73], [-7.41, 5.58, 17.38], [-5.15, 7.77, 16.78], [-7.3, 10.31, 6.64], [-9.13, 7.73, 6.92], [-7.31, 12.91, 9.48], [-5.47, 10.33, 9.18], [-7.3, 10.33, 12.06], [-9.13, 7.75, 12.06], [-7.3, 12.89, 14.72], [-5.66, 10.13, 14.83], [-7.47, 9.92, 17.5], [-9.76, 7.73, 17.61], [-3.65, 5.15, 6.64], [-1.82, 7.73, 6.92], [-3.65, 7.75, 9.48], [-1.82, 5.17, 9.18], [-3.65, 5.16, 12.06], [-1.83, 7.75, 12.06], [-3.18, 8.22, 14.69], [-1.98, 5.39, 14.65], [-3.78, 4.89, 17.33], [-2.44, 7.8, 17.82], [-10.96, 15.48, 6.64], [-12.78, 12.89, 6.92], [-0.0, 2.58, 9.48], [-12.77, 10.33, 9.18], [0.0, 0.0, 12.06], [1.83, 2.58, 12.06], [-0.01, 2.76, 14.75], [-12.97, 10.25, 14.6], [-11.09, 15.29, 17.22], [1.33, 2.63, 17.52], [0.0, 5.15, 6.64], [-1.82, 2.57, 6.92], [-0.0, 7.75, 9.48], [1.83, 5.17, 9.18], [0.0, 5.16, 12.06], [-1.83, 2.58, 12.06], [-3.45, 2.61, 14.87], [1.96, 5.18, 14.6], [-0.07, 5.65, 17.22], [-1.36, 2.76, 17.73], [0.81, 2.12, 29.2], [-0.42, 0.36, 26.27], [-1.0, 2.67, 23.1], [-0.12, 0.4, 20.32], [-2.11, 4.18, 29.2], [-3.34, 2.43, 26.27], [-3.63, 4.53, 23.51], [0.29, 7.44, 20.09], [1.17, 5.73, 29.2], [-0.06, 3.98, 26.27], [-0.18, 6.2, 23.13], [0.44, 3.62, 20.29], [-5.04, 6.25, 29.2], [-6.26, 4.5, 26.27], [-6.68, 6.88, 23.33], [-5.88, 4.54, 20.68], [-1.75, 7.8, 29.2], [-2.98, 6.05, 26.27], [-3.42, 8.03, 23.03], [-2.47, 5.57, 20.32], [-7.96, 8.31, 29.2], [-9.19, 6.56, 26.27], [-9.67, 8.59, 23.45], [-8.7, 6.59, 20.34], [-4.67, 9.86, 29.2], [-5.9, 8.11, 26.27], [-6.19, 10.31, 22.94], [-5.27, 7.98, 19.82], [-10.88, 10.38, 29.2], [-12.11, 8.63, 26.27], [-12.32, 10.96, 23.03], [-11.55, 8.42, 20.19], [-7.59, 11.93, 29.2], [-8.82, 10.18, 26.27], [-9.38, 12.56, 23.22], [-8.8, 10.2, 20.44], [-10.51, 13.99, 29.2], [-11.74, 12.24, 26.27], [2.55, 3.86, 23.21], [-11.13, 12.33, 19.76]], "relaxed_positions_A": [[-10.96, 10.31, 6.64], [-9.13, 12.89, 6.92], [-10.96, 12.91, 9.48], [-9.12, 10.33, 9.18], [-10.96, 10.33, 12.06], [-9.13, 12.91, 12.06], [-10.99, 12.91, 14.66], [-9.11, 10.35, 14.68], [-11.06, 10.44, 17.1], [-9.0, 12.71, 17.28], [-3.65, 10.31, 6.64], [-5.47, 7.73, 6.92], [-7.31, 7.75, 9.48], [-5.47, 5.17, 9.18], [-7.3, 5.16, 12.06], [-5.48, 7.75, 12.06], [-7.3, 7.75, 14.65], [-5.34, 5.35, 14.66], [-7.34, 5.31, 17.1], [-5.17, 7.53, 17.13], [-7.3, 10.31, 6.64], [-9.13, 7.73, 6.92], [-7.31, 12.91, 9.48], [-5.47, 10.33, 9.18], [-7.3, 10.33, 12.06], [-9.13, 7.75, 12.06], [-7.32, 12.93, 14.66], [-5.54, 10.34, 14.57], [-7.25, 10.12, 17.26], [-9.47, 7.86, 17.36], [-3.65, 5.15, 6.64], [-1.82, 7.73, 6.92], [-3.65, 7.75, 9.48], [-1.82, 5.17, 9.18], [-3.65, 5.16, 12.06], [-1.83, 7.75, 12.06], [-3.53, 7.89, 14.64], [-1.84, 5.28, 14.56], [-3.6, 4.86, 17.19], [-2.16, 7.77, 17.5], [-10.96, 15.48, 6.64], [-12.78, 12.89, 6.92], [-0.0, 2.58, 9.48], [-12.77, 10.33, 9.18], [0.0, 0.0, 12.06], [1.83, 2.58, 12.06], [0.01, 2.67, 14.67], [-12.85, 10.36, 14.53], [-11.04, 15.26, 17.06], [1.41, 2.55, 17.42], [0.0, 5.15, 6.64], [-1.82, 2.57, 6.92], [-0.0, 7.75, 9.48], [1.83, 5.17, 9.18], [0.0, 5.16, 12.06], [-1.83, 2.58, 12.06], [-3.56, 2.65, 14.62], [1.86, 5.23, 14.52], [-0.0, 5.51, 17.1], [-1.27, 2.61, 17.5], [1.26, 2.26, 29.01], [0.03, 0.51, 26.08], [-0.82, 2.41, 23.04], [0.03, 0.56, 20.19], [-1.66, 4.32, 29.01], [-2.89, 2.57, 26.08], [-3.7, 4.48, 23.07], [0.66, 7.71, 20.03], [1.62, 5.87, 29.01], [0.4, 4.12, 26.08], [-0.4, 6.0, 23.05], [0.35, 3.99, 20.03], [-4.58, 6.39, 29.01], [-5.81, 4.64, 26.08], [-6.63, 6.57, 23.03], [-5.86, 4.64, 20.16], [-1.3, 7.94, 29.01], [-2.53, 6.19, 26.08], [-3.37, 8.11, 23.06], [-2.53, 6.24, 20.17], [-7.51, 8.46, 29.01], [-8.73, 6.71, 26.08], [-9.57, 8.58, 23.09], [-8.66, 6.8, 20.07], [-4.22, 10.01, 29.01], [-5.45, 8.26, 26.08], [-6.29, 10.18, 23.02], [-5.44, 8.23, 20.01], [-10.43, 10.52, 29.01], [-11.66, 8.77, 26.08], [-12.41, 10.65, 22.97], [-11.61, 8.52, 19.93], [-7.14, 12.07, 29.01], [-8.37, 10.32, 26.08], [-9.23, 12.27, 23.08], [-8.67, 10.32, 20.25], [-10.06, 14.14, 29.01], [-11.29, 12.39, 26.08], [2.47, 3.95, 23.03], [-11.25, 12.55, 19.86]], "largest_force_eV_per_A": 0.062}, "run_times": ["structure search with the learned potential PET-MAD and D3 (100 atoms): 145 s on 16 vCPUs (Intel Xeon).", "r²SCAN+rVV10 relaxation of a slab in our DFT code, 2 runs (40 to 100 atoms): 1,733 to 3,975 s each on 16 vCPUs (Intel Xeon).", "r²SCAN+rVV10 relaxation of a slab in our DFT code (100 atoms): 3,770 s on 16 vCPUs (AMD EPYC).", "r²SCAN+rVV10 relaxation of a slab in our DFT code, 2 runs (60 to 100 atoms): 424 to 618 s each on 16 vCPUs (AMD EPYC).", "r²SCAN+rVV10 single point of a slab in our DFT code, 2 runs (60 to 100 atoms): 84 to 277 s each on 16 vCPUs (AMD EPYC, Intel Xeon).", "r²SCAN+rVV10 single point of a slab in our DFT code (40 atoms): 123 s on 16 vCPUs (AMD EPYC)."]}